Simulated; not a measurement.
{"formula": "BaCa3Pt", "space_group": "Pm-3m", "property": "plasma frequency and Fermi velocity", "method": {"name": "r²SCAN", "program": "The DFT code and BoltzTraP2 26.3.1", "known_error": "In our tests on 28 metals, its plasma frequencies missed the measured ones by 13% in the median and were mostly too high, most of all in the magnets Fe and FeSn, at 1.7 and 2.6 times the measured."}, "notes": ["BoltzTraP2 interpolated the bands from 280 irreducible k-points. The sums over the Fermi surface are at 300 K, without spin–orbit coupling. The plasma frequency is Drude's, unscreened. All electrons are taken to have one mean free path λ, which isn't calculated. Correlations that make electrons heavier are left out.", "These are the figures of the magnetic order that is given, and can change much with that order.", "The remaining notes are on the crystal's structure and ground state.", "r²SCAN can give a metal moments that are too large, or that the real one lacks, and can choose the wrong order."], "structure": {"cell": {"a": 5.76}, "sites": [["Ba", "1a", 0, 0, 0], ["Ca", "3c", 0, 0.5, 0.5], ["Pt", "1b", 0.5, 0.5, 0.5]], "relaxed_in": "r²SCAN", "starting_structure": "a calculated one from the Alexandria database"}, "values": {"plasma_frequency_eV": 2.69, "rms_fermi_velocity_1e5_m_per_s": 4.1, "resistivity_times_mean_free_path_1e-16_ohm_m2": 29.7, "spin_polarisation_of_current_percent": -7}, "ground_state": {"method": "r²SCAN", "program": "dft", "energy_above_hull_meV_per_atom": 32, "magnetic_order": "ferromagnetic"}, "notes_on_the_results": {"notes": ["The mean plasma frequency is 1.84 eV for the majority spin and 1.97 eV for the minority spin, which add in squares. In these sums the two spins have 0.23 and 0.41 states per eV and atom, with root-mean-square velocities of 4.68 and 3.73 × 10⁵ m/s. With one relaxation time, the current's spin polarisation is 7%, in favour of the minority spin."]}, "run_times": {"this_property": ["r²SCAN single point with band energies, 2 runs (5 atoms, 500 k-points, spin-polarised): 36 s (bands at 28 k-points) and 43 s (bands at 55 k-points) on 4 vCPUs (Intel Xeon).", "r²SCAN single point with band energies, 5 runs (5 atoms, 500 k-points, spin-polarised): from 9 s (bands at 280 k-points) to 17 s (bands at 320 k-points) on 16 vCPUs, summing to 57 s.", "BoltzTraP2, band interpolation and Boltzmann transport, 4 runs (5 atoms): from 4 s (8 bands, 28 irreducible k-points) to 6 s (8 bands, 280 irreducible k-points) on 4 vCPUs (AMD EPYC), summing to 20 s.", "Together these used 22 vCPU-minutes."]}}